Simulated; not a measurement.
{"material": "amorphous SiO₂/largely crystalline HfO₂ with an oxide layer of 75% Pm and 25% Sn", "family": "dipole layers between amorphous silica and largely crystalline hafnia", "design": {"dopant": "Sn", "codopant": "Pm", "share": 75}, "added_cations_1e14_per_cm2": {"Pm": 5.44, "Sn": 1.81}, "method": "Learned potentials made this structure. NEP89 quenched the two films, and PET-MAD relaxed them, and then, with every mass set to 25 u, melted the middle of the stack at 5000 K, held it at 3200 K for 4.5 ps, cooled it to 1400 K in 9 ps and then to 100 K, and relaxed it. r²SCAN in our DFT code at 500 eV (PAW, Γ point, dipole correction) then relaxed it for up to 12 steps, towards 0.12 eV/Å. Atoms tagged 0 stayed where the potentials put them, and those tagged 2 moved as one body. The undoped stacks' and crystalline oxides' values were calculated beforehand in our DFT code, with the same PAW files. A threshold shift is the vacuum step of a blank, which is the same stack with a layer of HfO₂, less this stack's. The learned potential is poor for open 4f shells, so it melted La in place of Pm, and only the DFT relaxation tells the two apart. There Pm is trivalent, with its 4f electrons held in the core, so their levels are left out of the gap.", "check_against_measurements": "This method missed its check: for six elements, differences between mean shifts were 0.32 V off, where 0.25 was allowed and predicting no change gives 0.44. That supports a large change's direction, and not its size. The other quantities are unchecked. No measured shift was compared for Pm. No measured shift was compared for Sn.", "limits": "There is no silicon channel, gate metal or fixed charge, and the layer was put at the interface by hand. The potentials have no explicit long-range electrostatics. PET-MAD's energies favour large dipoles more than r²SCAN's do, so it probably exaggerates differences between layers. The slab's free faces can set its gap. The melt's height is fixed by an assumed volume for each oxide, which the added thickness mostly repeats.", "note": "This is one small glass. Its step scatters from glass to glass by 0.6 to 1.2 V, depending on the layer, so only the mean of many is a prediction. A state's shares are as our DFT code divides it among the atoms, and another division would give other shares.", "caution": "Some of these results are doubtful; see the notes after them.", "zero_of_the_shifts": "The blank only adds HfO₂ to HfO₂, which should shift nothing, yet its vacuum step lies 0.26 ± 0.05 V from that of the stack with no layer, for an unknown cause. So the zero of these shifts is unsure by about that much, and those from the blank were mostly more negative than the measured ones.", "threshold_shift_of_all_cells_V": {"mean": -0.425, "standard_error": 0.08, "cells": 123, "mean_from_the_stack_with_no_layer": -0.168}, "left_out_of_the_mean_because": "the gap was under 0.2 eV", "r2SCAN": {"vacuum_step_hafnia_less_silica_eV": -0.882, "slab_gap_eV": 0.02, "highest_filled_state_shares": {"O": 0.95, "Si": 0.0, "Hf": 0.04, "Pm": 0.0, "Sn": 0.01}, "lowest_empty_state_shares": {"O": 0.71, "Si": 0.01, "Hf": 0.01, "Pm": 0.01, "Sn": 0.26}, "threshold_shift_V": 0.086, "largest_force_left_eV_per_angstrom": 0.388, "dopants": {"Pm": {"effective_coordination_number": 5.17, "oxygen_bond_angstrom": 2.363, "share_of_its_oxygens_on_Si": 0.38, "share_of_its_oxygens_on_Hf": 0.46}, "Sn": {"effective_coordination_number": 4.05, "oxygen_bond_angstrom": 2.044, "share_of_its_oxygens_on_Si": 0.29, "share_of_its_oxygens_on_Hf": 0.29}}, "Si_O_Si_bridges": 45, "oxygens_on_one_Si": 7, "O_O_bonds": 0}, "structure_from_the_learned_potentials": {"cell_angstrom": [10.5, 10.5, 29.0], "elements": "O Si O O Si O O O Si O O O Si Si O O Si O O Si Si Si O O O O O O O Si Si O O Si O Si Si O Si O O O O O O O Si O O Si O Si O Si O Si O O O Si O O O Si O O Si Si O O O O O O Hf O O Hf O Hf O Hf O O Hf O O O O O O Hf O O Hf Hf O O Hf O Hf O O O O O O Hf Hf Hf O Hf O Hf Hf O Hf O O O O Hf O O O Hf Hf O O Hf O O O Hf O O Hf O O O Hf O O O O O Pm O Pm Sn O O Pm Pm O O O O Sn O O O O Pm Pm", "tags": "111010011110011110000000011011011100110100001000111110100110100100001011222122221211212122112121111122112111112221121122112212211222121112221221111111111111111111111", "positions_angstrom": [[2.541, 3.04, 11.132], [9.731, 9.635, 11.764], [5.976, 6.168, 8.966], [5.727, 4.44, 7.135], [4.251, 8.678, 11.29], [9.86, 3.636, 5.735], [4.069, 10.345, 7.474], [7.668, 7.788, 10.244], [0.566, 1.242, 13.512], [6.828, 3.776, 9.436], [8.377, 8.944, 12.422], [3.89, 1.062, 5.131], [5.192, 7.603, 5.919], [6.205, 1.978, 12.448], [1.054, 4.485, 9.482], [3.266, 5.743, 8.941], [1.643, 5.9, 9.045], [2.062, 2.992, 5.484], [9.553, 6.292, 5.893], [6.739, 4.906, 8.293], [4.602, 10.347, 5.929], [10.162, 10.208, 6.361], [0.714, 2.523, 7.672], [4.682, 3.587, 5.047], [3.867, 2.398, 7.39], [0.63, 8.834, 11.974], [2.017, 1.145, 12.612], [0.279, 1.008, 5.564], [8.672, 1.967, 8.881], [8.524, 8.679, 9.193], [3.622, 2.554, 5.77], [1.354, 7.059, 10.156], [4.615, 2.022, 12.068], [7.264, 7.875, 11.819], [6.201, 0.14, 6.096], [4.479, 6.776, 8.763], [1.502, 7.456, 11.73], [0.529, 1.862, 10.09], [4.22, 1.172, 8.416], [3.34, 1.12, 9.745], [7.399, 4.626, 5.159], [4.439, 8.884, 5.221], [8.222, 4.952, 7.606], [5.248, 6.187, 5.125], [5.844, 1.415, 8.801], [1.017, 6.368, 7.601], [5.783, 4.693, 5.542], [9.318, 7.638, 8.229], [10.474, 2.58, 14.19], [1.026, 3.352, 10.674], [3.795, 10.174, 11.673], [3.22, 1.504, 11.394], [7.376, 6.472, 12.637], [8.778, 4.847, 6.06], [5.723, 8.389, 11.949], [7.301, 9.563, 6.599], [8.658, 9.953, 5.82], [9.869, 0.535, 12.558], [3.891, 0.247, 16.191], [10.303, 7.266, 6.985], [6.465, 3.45, 13.166], [10.142, 0.188, 7.915], [4.367, 7.405, 7.29], [7.148, 2.167, 9.503], [7.586, 9.566, 8.202], [0.325, 8.695, 6.331], [10.347, 1.604, 8.683], [0.586, 2.57, 6.056], [10.453, 3.839, 11.732], [6.732, 8.081, 6.196], [9.423, 9.642, 10.164], [4.31, 8.044, 9.794], [8.868, 9.324, 21.938], [5.368, 6.601, 22.138], [1.869, 8.075, 23.523], [6.163, 7.228, 17.046], [3.61, 1.679, 23.947], [0.115, 0.238, 22.417], [5.361, 4.071, 21.941], [0.115, 5.487, 22.424], [6.928, 7.948, 19.877], [5.37, 8.074, 23.528], [4.066, 8.396, 18.673], [3.632, 5.087, 20.289], [7.116, 0.237, 22.424], [8.997, 10.42, 18.214], [7.114, 1.676, 23.952], [9.008, 2.446, 18.278], [0.118, 9.37, 23.89], [1.866, 6.6, 22.136], [3.078, 7.819, 12.099], [8.838, 3.802, 19.849], [1.865, 1.351, 22.131], [6.052, 10.055, 17.975], [8.862, 2.823, 23.528], [2.145, 9.008, 19.488], [3.677, 10.273, 20.354], [0.909, 0.131, 14.644], [0.131, 1.156, 18.699], [5.799, 4.844, 18.077], [1.862, 2.822, 23.525], [7.121, 9.37, 23.901], [5.373, 5.706, 14.608], [1.193, 2.209, 17.251], [3.618, 6.931, 23.947], [1.836, 0.026, 18.341], [7.058, 2.733, 19.841], [5.231, 3.725, 19.575], [7.199, 6.377, 18.592], [4.821, 8.901, 16.705], [0.115, 1.676, 23.948], [3.616, 5.487, 22.422], [8.867, 6.601, 22.136], [3.227, 1.838, 17.322], [1.877, 4.066, 19.818], [8.865, 1.354, 22.135], [8.88, 9.117, 19.776], [0.264, 2.763, 19.99], [3.62, 9.373, 23.899], [0.119, 6.928, 23.952], [0.085, 5.334, 20.343], [7.217, 1.268, 18.295], [5.373, 9.321, 21.942], [5.366, 1.35, 22.138], [7.186, 5.24, 20.314], [8.869, 8.074, 23.525], [7.115, 5.486, 22.426], [10.464, 0.045, 20.353], [0.228, 8.101, 20.02], [3.615, 0.237, 22.421], [7.106, 4.119, 23.902], [1.872, 9.322, 21.938], [3.277, 2.765, 19.216], [5.362, 2.825, 23.527], [5.349, 2.196, 18.024], [7.463, 1.652, 16.305], [5.452, 9.37, 19.817], [8.857, 4.073, 21.944], [7.12, 6.927, 23.953], [1.863, 4.072, 21.942], [0.075, 6.577, 18.699], [0.108, 4.119, 23.898], [3.611, 4.122, 23.899], [7.098, 1.782, 11.078], [8.874, 7.62, 18.318], [8.555, 7.94, 15.036], [10.011, 3.626, 16.369], [1.015, 6.38, 12.759], [9.793, 5.129, 13.414], [6.962, 6.848, 15.175], [3.325, 8.028, 15.654], [6.562, 0.861, 13.52], [2.637, 5.869, 16.284], [6.012, 3.488, 15.804], [3.621, 3.399, 16.19], [8.902, 5.111, 18.285], [1.687, 7.532, 18.036], [5.977, 8.862, 15.051], [5.462, 5.2, 12.558], [7.179, 0.049, 20.254], [0.676, 5.297, 15.389], [7.948, 4.992, 15.444], [1.302, 4.92, 18.091], [7.954, 10.175, 14.864], [2.934, 9.783, 14.161]]}, "structure_after_r2SCAN": {"cell_angstrom": [10.5, 10.5, 29.0], "elements": "O Si O O Si O O O Si O O O Si Si O O Si O O Si Si Si O O O O O O O Si Si O O Si O Si Si O Si O O O O O O O Si O O Si O Si O Si O Si O O O Si O O O Si O O Si Si O O O O O O Hf O O Hf O Hf O Hf O O Hf O O O O O O Hf O O Hf Hf O O Hf O Hf O O O O O O Hf Hf Hf O Hf O Hf Hf O Hf O O O O Hf O O O Hf Hf O O Hf O O O Hf O O Hf O O O Hf O O O O O Pm O Pm Sn O O Pm Pm O O O O Sn O O O O Pm Pm", "tags": "111010011110011110000000011011011100110100001000111110100110100100001011222122221211212122112121111122112111112221121122112212211222121112221221111111111111111111111", "positions_angstrom": [[2.574, 2.856, 11.272], [9.78, 9.502, 11.671], [5.964, 6.145, 8.992], [5.727, 4.44, 7.135], [4.349, 8.649, 11.261], [9.86, 3.636, 5.735], [4.069, 10.345, 7.474], [7.668, 7.72, 10.171], [0.74, 0.896, 13.464], [6.838, 3.758, 9.448], [8.438, 8.769, 12.335], [3.89, 1.062, 5.131], [5.192, 7.603, 5.919], [6.36, 1.752, 12.368], [1.161, 4.401, 9.527], [3.289, 5.716, 8.926], [1.665, 5.836, 9.02], [2.062, 2.992, 5.484], [9.553, 6.292, 5.893], [6.739, 4.906, 8.293], [4.602, 10.347, 5.929], [10.162, 10.208, 6.361], [0.714, 2.523, 7.672], [4.682, 3.587, 5.047], [3.867, 2.398, 7.39], [0.666, 8.724, 11.887], [2.164, 0.814, 12.622], [0.279, 1.008, 5.564], [8.686, 1.988, 8.825], [8.512, 8.66, 9.158], [3.622, 2.554, 5.77], [1.385, 6.976, 10.146], [4.757, 1.963, 12.078], [7.294, 7.733, 11.734], [6.201, 0.14, 6.096], [4.479, 6.776, 8.763], [1.584, 7.382, 11.694], [0.522, 1.831, 10.105], [4.22, 1.172, 8.416], [3.381, 1.067, 9.766], [7.399, 4.626, 5.159], [4.439, 8.884, 5.221], [8.222, 4.952, 7.606], [5.248, 6.187, 5.125], [5.848, 1.426, 8.75], [1.017, 6.368, 7.601], [5.783, 4.693, 5.542], [9.318, 7.638, 8.229], [10.845, 2.295, 14.138], [1.104, 3.269, 10.73], [4.039, 10.155, 11.67], [3.352, 1.327, 11.446], [7.39, 6.265, 12.465], [8.778, 4.847, 6.06], [5.777, 8.24, 11.936], [7.301, 9.563, 6.599], [8.658, 9.953, 5.82], [9.911, 0.352, 12.56], [4.431, -0.363, 15.776], [10.303, 7.266, 6.985], [6.759, 3.231, 13.023], [10.142, 0.188, 7.915], [4.367, 7.405, 7.29], [7.165, 2.137, 9.44], [7.586, 9.566, 8.202], [0.325, 8.695, 6.331], [10.347, 1.604, 8.683], [0.586, 2.57, 6.056], [10.587, 3.827, 11.814], [6.732, 8.081, 6.196], [9.423, 9.615, 10.115], [4.335, 8.053, 9.767], [9.643, 8.404, 21.55], [6.144, 5.681, 21.749], [2.644, 7.155, 23.135], [6.789, 6.64, 16.8], [4.385, 0.759, 23.559], [0.89, -0.681, 22.029], [6.137, 3.152, 21.552], [0.89, 4.568, 22.036], [7.698, 7.106, 19.449], [6.146, 7.154, 23.139], [4.77, 7.608, 18.269], [4.414, 4.243, 19.908], [7.891, -0.683, 22.036], [9.675, 9.587, 17.844], [7.889, 0.757, 23.564], [9.789, 1.608, 17.892], [0.894, 8.45, 23.502], [2.641, 5.68, 21.747], [3.138, 7.859, 12.067], [9.631, 2.945, 19.471], [2.64, 0.431, 21.743], [6.614, 9.42, 17.633], [9.638, 1.904, 23.14], [2.837, 8.164, 19.182], [4.41, 9.414, 19.973], [0.897, -0.306, 14.56], [0.877, 0.243, 18.29], [6.548, 4.102, 17.684], [2.638, 1.903, 23.136], [7.897, 8.45, 23.512], [5.677, 5.334, 14.514], [2.04, 1.389, 16.941], [4.393, 6.011, 23.559], [2.458, -0.986, 17.879], [7.826, 1.892, 19.484], [6.029, 2.971, 19.235], [7.963, 5.562, 18.154], [5.33, 8.322, 16.38], [0.89, 0.756, 23.56], [4.391, 4.568, 22.034], [9.642, 5.681, 21.748], [4.08, 1.277, 16.944], [2.659, 3.165, 19.469], [9.64, 0.434, 21.747], [9.606, 8.238, 19.377], [1.05, 1.864, 19.577], [4.396, 8.453, 23.51], [0.895, 6.008, 23.563], [0.843, 4.421, 19.945], [7.951, 0.487, 17.982], [6.149, 8.402, 21.554], [6.141, 0.43, 21.75], [7.947, 4.389, 19.884], [9.644, 7.154, 23.137], [7.89, 4.566, 22.037], [11.264, -0.867, 19.941], [0.934, 7.186, 19.658], [4.39, -0.683, 22.033], [7.881, 3.199, 23.513], [2.647, 8.402, 21.549], [4.103, 1.902, 18.919], [6.138, 1.905, 23.138], [6.132, 1.541, 17.59], [8.158, 1.002, 15.99], [6.186, 8.511, 19.433], [9.632, 3.154, 21.555], [7.895, 6.007, 23.564], [2.638, 3.152, 21.553], [0.837, 5.705, 18.313], [0.883, 3.199, 23.51], [4.386, 3.202, 23.51], [7.175, 1.58, 10.969], [9.653, 6.778, 17.877], [9.2, 7.166, 14.419], [11.002, 2.911, 16.285], [1.273, 6.344, 12.814], [10.289, 5.008, 13.711], [7.462, 6.38, 14.937], [3.807, 7.515, 15.347], [6.816, 0.727, 13.505], [3.385, 5.282, 16.034], [6.759, 2.863, 15.57], [4.392, 2.864, 15.868], [9.701, 4.246, 17.884], [2.5, 6.632, 17.75], [6.667, 8.313, 14.815], [5.757, 4.906, 12.551], [7.932, -0.825, 19.864], [1.276, 4.871, 15.388], [8.361, 4.557, 15.234], [2.149, 4.05, 17.737], [8.359, 9.815, 14.555], [2.953, 9.281, 14.199]]}, "notes_on_the_results": {"known_limit": "Where our DFT code holds a lanthanide's 4f shell in the core, it uses pslibrary's PAW files with an added f projector. That projector was set by agreement with VASP, so a repeat in VASP isn't wholly independent. "}, "run_times": ["melt and quench of 2 cells with the learned potential PET-MAD, 64 runs (165 atoms): 2,199 to 6,314 s each on 4 vCPUs (AMD EPYC, Intel Xeon).", "r²SCAN relaxation in our DFT code, 126 runs (165 atoms): 157 to 1,215 s each on 16 vCPUs (AMD EPYC, Intel Xeon).", "HSE06 single point in our DFT code, 4 runs (165 atoms): 413 to 1,012 s each on 16 vCPUs (AMD EPYC, Intel Xeon)."]}